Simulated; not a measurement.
{"formula": "Sc12C5O", "space_group": "C2/m", "property": "magnetic ground state among collinear orders", "method": {"name": "r²SCAN", "program": "dft", "known_error": "On metals with no moment on V to Ni or in an f shell in our tests, it told rightly whether a magnet has a net moment or is an antiferromagnet in 4 of 7, gave moments to 7 of 18 that have no magnetic order, and made weak magnets' moments several times too large. Its competing phases and elements may have used any of our builds. Put on one zero, their energies agreed within 0.13 meV per atom in nine of ten, but about one magnetic run in fifty ended in another state."}, "notes": ["The moments are spins alone, and a site's is that within a sphere whose radius is about 0.4 of its atom's shortest bond.", "A label such as Sc1 counts that element's sites, in the structure's order.", "The polarisation is averaged over about 0.1 eV."], "caution": "Some of these results are doubtful; see the notes after them.", "structure": {"cell": {"a": 5.727, "b": 9.92, "c": 11.161, "beta": 99.84}, "sites": [["Sc", "4i", 0.1275, 0, 0.3867], ["Sc", "4i", 0.2968, 0, 0.8879], ["Sc", "8j", 0.1297, 0.3326, 0.3867], ["Sc", "8j", 0.2044, 0.1663, 0.112], ["C", "2a", 0, 0, 0], ["C", "4g", 0, 0.3332, 0], ["C", "4h", 0, 0.1667, 0.5], ["O", "2d", 0, 0.5, 0.5]], "relaxed_in": "r²SCAN", "starting_structure": "a calculated one from the Alexandria database"}, "values": {"magnetic_order": "ferrimagnetic", "kind_of_order_is_decided_in_this_method": false, "net_moment_μB_per_formula_unit": 1.11, "magnetisation_T": 0.041, "site_moments_μB": {"Sc1": 0.17, "Sc2": -0.09, "Sc3": 0.17, "Sc4": -0.09, "C3": -0.06}, "spin_polarisation_at_fermi_level_percent": 25, "list_of_orders": [{"order": "parallel spins on Sc1 and Sc3 with Sc2 and Sc4 opposed", "energy_meV_per_magnetic_atom": 0}, {"order": "spins opposed in none of the Sc3–Sc3 pairs at 5.63 Å and all of the Sc1–Sc1 pairs at 8.50 Å", "energy_meV_per_magnetic_atom": 3.1}, {"order": "spins opposed in 1/4 of the Sc3–Sc3 pairs at 5.63 Å and none of the Sc1–Sc1 pairs at 8.50 Å (0.2 μB on only 2/3 of the Sc)", "energy_meV_per_magnetic_atom": 10.1}]}, "ground_state": {"method": "r²SCAN", "program": "dft", "energy_above_hull_meV_per_atom": 14}, "notes_on_the_results": {"notes": ["By their coarse meshes of k-points, the list's energies can be several meV off.", "The magnetic order is undecided, since the lowest states are too close to rank with confidence. One of them has opposed spins and no net moment, and the values are for another. Spins are parallel out to 3.32 Å, and opposed in all of the Sc1–Sc2 pairs at 3.57 Å and in all of the Sc2–Sc3 pairs at 3.57 Å. The pairs that O bridges at over 140° are Sc–O–Sc at 4.57 Å (180°), all parallel. DFT often gives a metal weak moments that the real one lacks, so this one's may not be real.", "This is the lowest state found from 23 collinear starts. The list's distances and energies, per Sc, are from rougher runs with fewer k-points, on the structure relaxed from parallel spins. With the full k-points, and relaxed only where that promised a gain, the best other state whose large spins aren't parallel lies 2.4 meV per Sc higher. The list leaves out the state without moments, which lies at +24."]}}